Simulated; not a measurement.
{"formula": "Na6Si2Se7", "space_group": "C2/c", "property": "relaxed structure and formation energy", "method": {"name": "r²SCAN+rVV10", "program": "dft"}, "notes": ["A learned potential took the relaxation's first steps, and DFT finished it. No distortion of lower symmetry was looked for, except any that an order of spins or orbitals brings, so the crystal may be unstable against one.", "The hull is built from a list of measured and predicted phases of these elements, in the same method. Most of those were relaxed by a learned potential and then loosely by DFT, which in a few left the potential's cell as it was.", "A label such as Na1 counts that element's sites, in the structure's order.", "The formation energy is relative to bcc Na, diamond Si and trigonal Se.", "Our list of phases has no other structure of this formula, so none was compared.", "The gap in r²SCAN+rVV10 is typically 20 to 30% too narrow, by our tests."], "values": {"formation_energy_eV_per_atom": -1.082, "energy_above_hull_meV_per_atom": 1, "cohesive_energy_eV_per_atom": 3.44, "band_gap_eV": 2.86, "gap_is_direct": false, "least_direct_gap_eV": 2.89, "density_g_per_cm3": 3.29, "volume_Å3_per_atom": 25.15, "magnetic_order": "none", "dimensions_of_bonding": 3, "is_polar": false, "nearest_neighbours_Å": {"Si–Se": 2.25, "Na–Se": 2.81}, "neighbours": {"Na1": "6 Se (2 at 2.85, 2 at 3.04 and 2 at 3.20 Å) [NaSe₆ octahedron, uneven bonds, angles 79 to 101°]", "Na2": "4 Se (2 at 2.81 and 2 at 2.88 Å) [NaSe₄, with angles of 80, 100, 103 and 142°]", "Na3": "6 Se at 2.95 to 3.41 Å", "Na4": "6 Se at 2.93 to 3.51 Å", "Si": "4 Se (1 at 2.25, 2 at 2.27 and 1 at 2.33 Å) [SiSe₄ tetrahedron, angles 98 to 114°]", "Se1": "2 Si at 2.33 Å (114° apart) and 4 Na (2 at 3.41 and 2 at 3.51 Å)", "Se2, Se3 and Se4": "1 Si at 2.25 to 2.27 Å and 5 Na at 2.81 to 3.40 Å"}, "shortest_distances_of_other_pairs_Å": {"Na–Si": 3.48, "Na–Na": 3.92, "Si–Si": 3.92}, "lowest_mixture_of_other_formulas": [{"formula": "Na4SiSe4", "space_group": "P-43n", "share_of_atoms": 0.6, "formation_energy_eV_per_atom": -1.135, "structure_is_by_analogy": true}, {"formula": "Na2SiSe3", "space_group": "P2_1/c", "share_of_atoms": 0.4, "formation_energy_eV_per_atom": -1.006, "structure_is_by_analogy": true}], "energy_above_that_mixture_meV_per_atom": 1}, "measured": ["Measured at an unlisted temperature: a = 9.390 Å, b = 10.805 Å, c = 15.794 Å and β = 105.00° (Zeitschrift für Kristallographie 203, 295, 1993; COD 8104480). The relaxed volume is 2.5% smaller. In the measured cell, the relaxed fractional coordinates put every atom within 0.06 Å of its measured place.", "Measured on Na6Si2Se7 (monoclinic): density 3.24 g/cm³.", "Measured: volume 25.80 Å³/atom (diffraction)."], "structure": {"cell": {"a": 9.308, "b": 10.751, "c": 15.602, "beta": 104.85}, "sites": [["Na", "4a", 0, 0, 0], ["Na", "4e", 0, 0.0817, 0.25], ["Na", "8f", 0.1218, 0.3548, 0.5755], ["Na", "8f", 0.2271, 0.22, 0.86], ["Si", "8f", 0.1565, 0.42, 0.3613], ["Se", "4e", 0, 0.5375, 0.25], ["Se", "8f", 0.0519, 0.2444, 0.3953], ["Se", "8f", 0.1313, 0.1234, 0.6785], ["Se", "8f", 0.1945, 0.4348, 0.9709]], "relaxed_in": "r²SCAN+rVV10", "before_relaxation": {"source": "a measured one from the Crystallography Open Database", "space_group": "C2/c", "cell": {"a": 9.39, "b": 10.805, "c": 15.794, "beta": 105}, "sites": [["Na", "4a", 0, 0, 0], ["Na", "4e", 0, 0.0819, 0.25], ["Na", "8f", 0.1197, 0.3532, 0.5731], ["Na", "8f", 0.2296, 0.2197, 0.8591], ["Si", "8f", 0.1567, 0.4196, 0.3597], ["Se", "4e", 0, 0.5366, 0.25], ["Se", "8f", 0.0528, 0.247, 0.3931], ["Se", "8f", 0.1343, 0.1225, 0.679], ["Se", "8f", 0.1953, 0.436, 0.9679]]}}, "notes_on_the_results": {"notes": ["Through its 4 to 6 Se, each Na shares faces with 0 to 2 Na, edges with 4 to 10 Na and 0 to 3 Si, and corners with 4 to 8 Na (Na–Se–Na 82 to 174°) and 1 to 5 Si. Through its 4 Se, Si shares edges with 5 Na, and corners with 9 Na and 1 Si (Si–Se–Si 114°).", "The relaxed crystal is itself among the listed phases, one from the Materials Project, and the Materials Project or the COD lists a sample in its space group.", "No moments survive from a start with parallel spins.", "The band gap is indirect, from the zone-boundary point k = (0, 1, 0) to Γ. The least direct gap lies at Γ. Here k is in the reciprocal axes of the conventional cell."], "on_the_method": {"known_error": "On compounds with a large volume per atom in our tests, it missed measured formation enthalpies by 0.06 eV per atom and volumes by 1.7% on average. Its competing phases and elements may have used any of our builds. Put on one zero, their energies agreed within 0.13 meV per atom in nine of ten, but about one magnetic run in fifty ended in another state."}}, "run_times": {"relaxation_and_ground_state": ["r²SCAN+rVV10 single point, 2 runs (30 atoms): 18 s (18 k-points, spin-polarised) and 21 s (60 k-points) on 16 vCPUs (AMD EPYC).", "r²SCAN+rVV10 relaxation (30 atoms, 18 k-points, 6 steps): 25 s on 16 vCPUs (AMD EPYC).", "r²SCAN+rVV10 single point with band energies, 2 runs (30 atoms, 18 k-points): 18 s (bands at 19 k-points) and 29 s (bands at 59 k-points) on 16 vCPUs (AMD EPYC).", "Together these used 30 vCPU-minutes."]}}